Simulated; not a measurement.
{"formula": "SrNb2O3(PO4)2", "space_group": "R-3m", "property": "band gap", "method": {"name": "HSE06, without phonons or spin–orbit coupling, but for the values that name the coupling", "program": "dft", "known_error": "In our tests on 25 oxides of early transition metals to which it gave 2 to 4 eV, HSE06 missed the measured gap, mostly an edge of absorption, by 0.4 eV on average, and was usually too wide."}, "structure": {"cell": {"a": 5.273, "c": 27.755}, "sites": [["Sr", "3a", 0, 0, 0], ["Nb", "6c", 0, 0, 0.127], ["P", "6c", 0, 0, 0.3934], ["O", "6c", 0, 0, 0.3394], ["O", "9d", 0.5, 0, 0.5], ["O", "18h", 0.1591, 0.8409, 0.5868]], "relaxed_in": "r²SCAN", "starting_structure": "a calculated one, made by putting other elements into a structure from the Materials Project or the Crystallography Open Database and relaxing it with the learned potential PET-OMat"}, "values": {"band_gap_eV": 3.38, "gap_type": "direct", "valence_top_at": "Γ", "conduction_bottom_at": "Γ", "least_direct_gap_eV": 3.38, "band_gap_with_spin_orbit_eV": 3.36}, "ground_state": {"method": "r²SCAN", "program": "dft", "energy_above_hull_meV_per_atom": 32, "band_gap_eV": 2.38, "magnetic_order": "none"}, "notes_on_the_results": {"notes": ["The gap with spin–orbit coupling is HSE06's, less the 0.02 eV that the coupling takes from the gap in r²SCAN on this structure."]}, "run_times": {"this_property": ["HSE06 single point with band energies (16 atoms, 49 k-points, bands at 3 k-points): 23 s on 16 vCPUs (AMD EPYC).", "r²SCAN+SOC single point with band energies (16 atoms, 49 k-points, with a search for the band edges over many further k-points): 11 s on 16 vCPUs (AMD EPYC).", "Together these used 9.1 vCPU-minutes.", "Of these, the runs added for a study of the band edges with spin–orbit coupling (methods run: r²SCAN+SOC) used 2.9 vCPU-minutes.", "A calculation may also rest on runs that weren't added for it."]}}